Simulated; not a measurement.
{"formula": "Ba4ZnIn3", "space_group": "P4/mmm", "property": "electric field gradients and quadrupole couplings", "method": {"name": "r²SCAN", "program": "dft", "known_error": "In our tests on 74 crystals, 83 quadrupole couplings of various elements lay typically 10% from the measured ones, and within 25% four times in five, though small ones can be far off."}, "notes": ["The gradients are for atoms at rest. Vzz is the tensor's principal value of largest size. A coupling is the size of eQVzz/h, for the isotope's tabulated quadrupole moment Q (Stone, IAEA, INDC(NDS)-0833, 2021). A site's number counts its element's sites in the structure's order.", "Spin–orbit coupling is left out, which can move the gradients at and beside In. In our tests it moved some heavy elements' by next to nothing, and Bi's in Bi₂Se₃ by over half."], "caution": "Some of these results are doubtful; see the notes after them.", "structure": {"cell": {"a": 4.211, "c": 16.981}, "sites": [["Ba", "2g", 0, 0, 0.1189], ["Ba", "2g", 0, 0, 0.3729], ["Zn", "1c", 0.5, 0.5, 0], ["In", "1d", 0.5, 0.5, 0.5], ["In", "2h", 0.5, 0.5, 0.2465]], "relaxed_in": "r²SCAN", "starting_structure": "a calculated one from the Alexandria database"}, "values": {"sites": {"Ba1": {"Vzz_1e21_V_per_m2": null}, "Ba2": {"Vzz_1e21_V_per_m2": -0.97, "asymmetry": 0.0, "isotope": "137Ba", "quadrupole_coupling_size_MHz": 5.54, "highest_NQR_line_MHz": 2.77}, "Zn": {"Vzz_1e21_V_per_m2": 0.91, "asymmetry": 0.0, "isotope": "67Zn", "quadrupole_coupling_size_MHz": 2.68, "highest_NQR_line_MHz": 0.803}, "In1": {"Vzz_1e21_V_per_m2": 1.3, "asymmetry": 0.0, "Vzz_axis": "along c", "isotope": "115In", "quadrupole_coupling_size_MHz": 24.3, "highest_NQR_line_MHz": 4.04}, "In2": {"Vzz_1e21_V_per_m2": -3.7, "asymmetry": 0.0, "Vzz_axis": "along c", "isotope": "115In", "quadrupole_coupling_size_MHz": 69.1, "highest_NQR_line_MHz": 11.5}}}, "ground_state": {"method": "r²SCAN", "program": "dft", "energy_above_hull_meV_per_atom": 63, "magnetic_order": "none"}, "notes_on_the_results": {"notes": ["In 10²¹ V/m², Vzz comes out as −0.05 (asymmetry 0.00) at Ba1. That isn't given as a value, since it changes much with the k-points.", "At In1, a coarser mesh of k-points changes the gradient by 10%.", "By Löwdin's projections, In1's p orbital along the axis of Vzz holds 0.64 electrons, and the two across it 0.66 each on average; In2's p orbital along the axis of Vzz holds 0.74 electrons, and the two across it 0.65 each on average. These counts move charge from anions to cations, so they compare only between sites with like neighbours, and to about 0.03 electron. In our tests an imbalance of under 0.2 electron followed the gradient poorly.", "At Ba2 and Zn, a coarser mesh of k-points may change the gradient by up to a quarter, or by 0.04 × 10²¹ V/m² where it is small."]}, "run_times": {"this_property": ["r²SCAN single point with electric field gradients (8 atoms, 1,350 k-points): 14 s on 16 vCPUs (AMD EPYC).", "r²SCAN single point with electric field gradients (8 atoms, 676 k-points): 26 s on 4 vCPUs (AMD EPYC).", "r²SCAN single point (8 atoms, 288 k-points): 21 s on 4 vCPUs (AMD EPYC).", "Together these used 6.9 vCPU-minutes."]}}